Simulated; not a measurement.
{"formula": "AgC5O3NH4S", "space_group": "C2", "property": "refractive index and optical absorption", "method": {"name": "r²SCAN+rVV10 by independent particles, moved to HSE06's gap, without excitons, local fields, phonons or spin–orbit coupling", "program": "dft", "known_error": "In our tests on 54 crystals with direct gaps over 1.2 eV, it missed the refractive index measured below the gap by 3% on average, while Abbe numbers were about a quarter too high, and absorption near the edge was often only half the measured."}, "notes": ["Local fields would lower the index and the absorption most for light polarised perpendicular to its layers. In our tests on four layered semiconductors, that index less the one within the layers was 0.2 to 0.6 too high, so a large birefringence may be half the real one, and a small one many times too small or of the wrong sign.", "The onsets share the error of HSE06's gap. In our tests on 80 compounds of Cu or Ag, HSE06 missed the measured gap by 0.35 eV on average, and was usually too narrow.", "Coordinates of k are in the reciprocal axes of the conventional cell.", "The remaining notes are on the crystal's structure and ground state.", "r²SCAN+rVV10 puts Cu's and Ag's filled d levels too high, so such a compound's gap is typically 0.6 to 1.1 eV too narrow, and can close."], "structure": {"cell": {"a": 14.829, "b": 5.332, "c": 7.956, "beta": 95.23}, "sites": [["Ag", "2a", 0, 0, 0], ["Ag", "2b", 0, 0.1071, 0.5], ["C", "4c", 0.1434, 0.2584, 0.2575], ["C", "4c", 0.165, 0.8707, 0.3848], ["C", "4c", 0.2174, 0.5429, 0.7646], ["C", "4c", 0.2278, 0.2491, 0.1952], ["C", "4c", 0.2498, 0.3485, 0.6707], ["O", "4c", 0.0474, 0.6415, 0.6889], ["O", "4c", 0.0889, 0.2583, 0.8448], ["O", "4c", 0.1078, 0.6678, 0.9853], ["N", "4c", 0.1132, 0.075, 0.3532], ["H", "4c", 0.0988, 0.4172, 0.2314], ["H", "4c", 0.1358, 0.7252, 0.4582], ["H", "4c", 0.2092, 0.1828, 0.6425], ["H", "4c", 0.2499, 0.9005, 0.8817], ["S", "4c", 0.105, 0.528, 0.8264]], "relaxed_in": "r²SCAN+rVV10", "starting_structure": "a measured one from the Crystallography Open Database"}, "values": {"refractive_index_at_long_wavelengths": 1.82, "electronic_permittivity": 3.32, "refractive_index_at_589_nm": 1.86, "refractive_index_at_589_nm_by_polarisation": {"at 26° from c": 1.72, "along b": 1.87, "at 20° from a": 1.98}, "birefringence_at_long_wavelengths": 0.228, "birefringence_at_589_nm": 0.258, "abbe_number": 28, "onset_of_direct_absorption_at_1_per_μm_eV": 3.77, "onset_above_band_gap_eV": 0.04, "onset_of_direct_absorption_at_10_per_μm_eV": 4.87, "direct_absorption_at_589_nm_per_μm": 0, "efficiency_of_an_ideal_solar_cell_0.5_μm_thick_by_direct_absorption_percent": 0.3}, "ground_state": {"method": "r²SCAN+rVV10", "program": "dft", "energy_above_hull_meV_per_atom": 286, "magnetic_order": "none"}, "notes_on_the_results": {"notes": ["Every transition is moved up by 1.21 eV, which makes the least direct gap 3.77 eV, as in HSE06. The band gap in HSE06 is 3.73 eV, and without phonons nothing is absorbed between the two.", "The transition across r²SCAN+rVV10's least direct gap, at the zone-boundary point k = (0.5, 0.5, 0), is weak: its Kane energy 2|p|²/m is 0.10 eV, as a mean over polarisations. The first transition at that point whose mean Kane energy is 1 eV or more lies 1.88 eV higher.", "Some polarisation reaches 1 per μm at 3.77 eV, and at 3.92 eV all of them do, a spread of 0.15 eV. The first polarisation lies at 42° from c and the last at 46° from a, 89° apart.", "Up to 11 eV, the mean ε₂, smoothed, has peaks of 0.31 at 4.0 eV, 3.9 at 5.7 eV, 3.2 at 6.7 eV and 2.0 at 8.3 eV."]}, "run_times": {"this_property": ["HSE06 single point with band energies (30 atoms, 36 k-points, bands at 5 k-points): 60 s on 16 vCPUs (AMD EPYC).", "r²SCAN+rVV10 single point with independent-particle optics, 2 runs (30 atoms, 72 k-points): 27 s (1 k-point for the optics, 43 empty bands) and 4.6 min (75 empty bands) on 16 vCPUs (AMD EPYC).", "Together these used 97 vCPU-minutes."]}}